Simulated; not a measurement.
{"formula": "Cu2CdGeSeS3", "space_group": "Cm", "property": "band gap under pressure", "method": {"name": "r²SCAN, from cells of slightly less and more volume with the shape and atoms relaxed, at 0 K", "program": "dft", "known_error": "In our tests of r²SCAN on nine mostly stiff crystals without moments, the gap's dE/d ln V was on average 1.0 eV from the measured one and its dE/dP 7 meV per GPa, though a soft crystal's error per GPa can be many times that."}, "notes": ["The remaining notes are on the crystal's structure and ground state.", "r²SCAN puts Cu's and Ag's filled d levels too high, so such a compound's gap is typically 0.6 to 1.1 eV too narrow, and can close."], "structure": {"cell": {"a": 7.872, "b": 7.862, "c": 6.581, "beta": 126.17}, "sites": [["Cu", "4b", 0, 0.2353, 0], ["Cd", "2a", 0.4909, 0, 0.4775], ["Ge", "2a", 0.9838, 0, 0.4829], ["Se", "2a", 0.3571, 0, 0.762], ["S", "2a", 0.8914, 0, 0.7488], ["S", "4b", 0.3561, 0.2743, 0.2184]], "relaxed_in": "r²SCAN", "starting_structure": "a calculated one from the Open Quantum Materials Database"}, "values": {"gap_slope_with_pressure_meV_per_GPa": 54.1, "gap_slope_with_log_volume_eV": -3.99, "least_direct_gap_slope_with_log_volume_eV": -3.99, "hydrostatic_bulk_modulus_GPa": 73.6}, "ground_state": {"method": "r²SCAN", "program": "dft", "energy_above_hull_meV_per_atom": 14, "band_gap_eV": 0.61, "magnetic_order": "none"}, "notes_on_the_results": {"notes": ["With 2% less and more volume (steps of 0.02 in ln V), and the shape and atoms relaxed, the pressure changes by +1.54 and −1.40 GPa, which is a bulk modulus of 73.6 GPa. Each 1% of volume changes a by 0.29%, b by 0.31% and c by 0.36%, and the angles too.", "The r²SCAN gap changes by +81 meV when squeezed and by −78 meV when stretched, so dE/d ln V is −3.99 eV and dE/dP is 54.1 meV per GPa.", "The gap stays direct, so the least direct gap has nearly the same slope."]}, "run_times": {"this_property": ["r²SCAN relaxation in a fixed cell, 7 runs (8 atoms, 245 k-points): from 10 s (2 steps) to 29 s (6 steps) on 16 vCPUs (AMD EPYC), summing to 2.5 min.", "r²SCAN single point with band energies, 3 runs (8 atoms, 128 k-points, bands at 67 k-points): 24 to 25 s each on 4 vCPUs (AMD EPYC), summing to 74 s.", "Together these used 45 vCPU-minutes."]}}